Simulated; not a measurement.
{"material": "amorphous SiO₂/largely crystalline HfO₂ with an oxide layer of 50% Lu and 50% Mg", "family": "dipole layers between amorphous silica and largely crystalline hafnia", "design": {"dopant": "Mg", "codopant": "Lu", "share": 50}, "added_cations_1e14_per_cm2": {"Lu": 3.63, "Mg": 3.63}, "method": "Learned potentials made this structure. NEP89 quenched the two films, and PET-MAD relaxed them, and then, with every mass set to 25 u, melted the middle of the stack at 5000 K, held it at 3200 K for 4.5 ps, cooled it to 1400 K in 9 ps and then to 100 K, and relaxed it. r²SCAN at 500 eV (PAW, Γ point, dipole correction) then relaxed it for up to 12 steps, towards 0.12 eV/Å. Atoms tagged 0 stayed where the potentials put them, and those tagged 2 moved as one body. The undoped stacks' and crystalline oxides' values were calculated beforehand in the DFT code, with the same PAW files. A threshold shift is the vacuum step of a blank, which is the same stack with a layer of HfO₂, less this stack's.", "check_against_measurements": "This method missed its check: for six elements, differences between mean shifts were 0.32 V off, where 0.25 was allowed and predicting no change gives 0.44. That supports a large change's direction, and not its size. The other quantities are unchecked. No measured shift was compared for Lu.", "limits": "There is no silicon channel, gate metal or fixed charge, and the layer was put at the interface by hand. The potentials have no explicit long-range electrostatics. PET-MAD's energies favour large dipoles more than r²SCAN's do, so it probably exaggerates differences between layers. The slab's free faces can set its gap. The melt's height is fixed by an assumed volume for each oxide, which the added thickness mostly repeats.", "note": "This is one small glass. Its step scatters from glass to glass by 0.6 to 1.2 V, depending on the layer, so only the mean of many is a prediction. A state's shares are as the DFT code divides it among the atoms, and another division would give other shares.", "zero_of_the_shifts": "The blank only adds HfO₂ to HfO₂, which should shift nothing, yet its vacuum step lies 0.26 ± 0.05 V from that of the stack with no layer, for an unknown cause. So the zero of these shifts is unsure by about that much, and those from the blank were mostly more negative than the measured ones.", "threshold_shift_of_all_cells_V": {"mean": -0.289, "standard_error": 0.077, "cells": 128, "mean_from_the_stack_with_no_layer": -0.025}, "r2SCAN": {"vacuum_step_hafnia_less_silica_eV": -0.785, "slab_gap_eV": 4.202, "highest_filled_state_shares": {"Si": 0.0, "O": 0.96, "Hf": 0.04, "Lu": 0.0, "Mg": 0.0}, "lowest_empty_state_shares": {"Si": 0.02, "O": 0.51, "Hf": 0.38, "Lu": 0.08, "Mg": 0.02}, "threshold_shift_V": -0.482, "largest_force_left_eV_per_angstrom": 0.1, "dopants": {"Lu": {"effective_coordination_number": 4.39, "oxygen_bond_angstrom": 2.181, "share_of_its_oxygens_on_Si": 0.45, "share_of_its_oxygens_on_Hf": 0.7}, "Mg": {"effective_coordination_number": 3.99, "oxygen_bond_angstrom": 2.005, "share_of_its_oxygens_on_Si": 0.6, "share_of_its_oxygens_on_Hf": 0.47}}, "Si_O_Si_bridges": 39, "oxygens_on_one_Si": 18, "O_O_bonds": 0}, "structure_from_the_learned_potentials": {"cell_angstrom": [10.5, 10.5, 29.0], "elements": "Si O Si O O O O O O Si O O Si O O O Si O O O Si O O O Si O O O O O Si O Si Si Si Si Si Si O O O O O Si Si O O O Si O O Si O Si Si O O Si O Si O O O O Si O O O O O Si O O O O Hf O O O O Hf O O Hf O Hf Hf O O O O O Hf O Hf O Hf O Hf Hf Hf O Hf O Hf O Hf O Hf O O Hf O O Hf O Hf O O O O O O Hf Hf Hf Hf O O O O Hf O O O O O O O O O Hf O O Lu O O Lu O Mg O Lu Lu O Mg Mg O Mg O O O O", "tags": "110101100111101110000000111110101111000111001001001010011001101110010001122221121222121211112112111212122211222112112211121112211222222211112212111111111111111111", "positions_angstrom": [[7.303, 4.111, 14.159], [8.003, 0.316, 12.778], [9.562, 9.841, 6.715], [1.325, 7.629, 13.561], [8.583, 8.67, 6.107], [8.782, 3.492, 14.546], [10.337, 1.648, 12.019], [3.155, 3.699, 8.27], [9.185, 4.072, 6.01], [3.624, 5.446, 11.693], [0.209, 0.288, 9.818], [8.753, 1.95, 9.985], [7.996, 8.274, 9.85], [2.905, 9.26, 8.002], [3.39, 0.472, 10.042], [6.436, 2.859, 10.596], [3.146, 9.385, 9.61], [1.441, 1.63, 7.706], [7.373, 2.01, 6.189], [2.531, 6.176, 7.72], [7.741, 3.559, 6.641], [5.068, 5.57, 8.0], [2.299, 7.861, 5.779], [6.284, 1.317, 8.461], [10.313, 1.754, 10.368], [0.972, 2.81, 9.921], [9.636, 8.36, 9.786], [2.799, 2.209, 17.868], [4.117, 2.476, 11.804], [8.574, 0.166, 7.732], [6.808, 10.054, 11.928], [7.752, 3.458, 8.297], [3.922, 0.885, 11.527], [7.293, 2.345, 9.363], [5.552, 3.266, 11.869], [9.627, 0.391, 12.834], [7.122, 0.737, 7.204], [2.515, 6.272, 6.102], [0.587, 4.054, 7.725], [4.35, 8.576, 10.232], [7.528, 5.462, 13.351], [3.348, 5.603, 10.093], [2.121, 0.061, 5.801], [1.067, 1.28, 6.137], [0.555, 7.515, 14.963], [4.037, 5.784, 5.625], [10.129, 0.573, 5.802], [1.768, 8.842, 10.468], [3.575, 5.255, 8.554], [0.416, 9.106, 7.226], [5.144, 4.806, 11.7], [7.108, 8.424, 6.806], [9.461, 7.99, 14.912], [5.492, 5.781, 6.439], [1.964, 9.177, 6.676], [7.428, 9.714, 10.454], [6.368, 8.698, 12.695], [1.657, 3.068, 8.442], [7.347, 8.009, 8.365], [4.015, 2.76, 18.837], [7.524, 7.165, 10.912], [6.373, 9.893, 6.646], [4.048, 6.901, 12.284], [2.497, 4.764, 12.532], [0.208, 9.335, 10.51], [0.985, 2.749, 5.427], [1.237, 5.369, 5.554], [5.463, 0.416, 11.815], [6.233, 7.219, 6.173], [6.572, 4.59, 6.113], [0.334, 4.105, 6.125], [5.983, 5.925, 17.79], [6.899, 7.469, 15.442], [2.3, 8.193, 21.752], [0.538, 3.26, 23.567], [4.049, 7.08, 22.039], [5.795, 5.673, 21.553], [8.06, 4.116, 19.339], [3.917, 1.556, 19.928], [7.554, 0.453, 23.504], [6.761, 0.715, 17.676], [4.045, 3.264, 23.566], [0.544, 0.451, 23.51], [4.043, 1.829, 22.041], [6.503, 4.441, 15.558], [0.549, 7.077, 22.045], [9.278, 5.842, 19.297], [7.541, 3.263, 23.563], [8.112, 1.169, 19.377], [3.811, 5.071, 15.572], [7.092, 9.186, 18.38], [2.853, 0.268, 12.589], [9.292, 4.412, 23.14], [1.316, 8.448, 16.054], [5.704, 7.441, 19.064], [2.288, 0.416, 21.555], [9.514, 2.736, 18.763], [4.72, 8.073, 17.36], [7.01, 4.141, 17.506], [2.291, 4.412, 23.14], [2.039, 0.581, 19.45], [5.793, 2.944, 21.745], [0.887, 8.29, 18.109], [4.042, 5.704, 23.507], [0.539, 1.826, 22.038], [4.056, 8.512, 23.567], [3.561, 9.65, 16.316], [0.337, 4.424, 19.171], [5.794, 4.414, 23.134], [7.549, 8.512, 23.565], [5.8, 8.196, 21.744], [5.047, 6.665, 15.93], [8.998, 4.833, 17.175], [9.292, 5.672, 21.56], [2.155, 5.557, 19.453], [3.63, 4.222, 19.312], [9.302, 9.665, 23.136], [9.303, 8.194, 21.752], [2.068, 6.682, 17.899], [0.668, 9.572, 19.724], [9.782, 9.818, 17.499], [0.554, 8.509, 23.573], [3.997, 6.996, 19.923], [10.223, 4.018, 15.76], [8.263, 8.541, 16.632], [7.545, 1.828, 22.034], [5.802, 9.662, 23.135], [0.498, 6.917, 19.93], [0.565, 5.866, 15.26], [5.797, 0.42, 21.553], [7.54, 5.705, 23.512], [7.549, 7.079, 22.04], [4.046, 0.453, 23.509], [2.29, 2.94, 21.755], [9.298, 0.419, 21.549], [2.286, 5.668, 21.557], [10.278, 0.587, 14.293], [1.577, 3.266, 14.923], [2.469, 9.753, 18.006], [0.486, 1.759, 19.836], [0.543, 5.701, 23.517], [2.301, 9.662, 23.141], [7.606, 7.028, 19.904], [9.292, 2.947, 21.747], [3.037, 8.572, 12.959], [5.447, 2.779, 18.025], [4.989, 0.386, 16.89], [7.9, 7.417, 13.42], [4.004, 8.207, 14.891], [5.578, 7.44, 11.172], [7.894, 2.338, 17.166], [3.384, 2.724, 15.934], [9.019, 9.742, 19.69], [10.425, 2.399, 16.979], [9.536, 0.802, 16.124], [2.241, 5.154, 14.351], [9.45, 7.389, 17.916], [1.61, 1.369, 13.864], [6.376, 3.077, 13.267], [2.878, 0.755, 15.264], [7.717, 10.406, 16.096], [10.166, 9.526, 12.066]]}, "structure_after_r2SCAN": {"cell_angstrom": [10.5, 10.5, 29.0], "elements": "Si O Si O O O O O O Si O O Si O O O Si O O O Si O O O Si O O O O O Si O Si Si Si Si Si Si O O O O O Si Si O O O Si O O Si O Si Si O O Si O Si O O O O Si O O O O O Si O O O O Hf O O O O Hf O O Hf O Hf Hf O O O O O Hf O Hf O Hf O Hf Hf Hf O Hf O Hf O Hf O Hf O O Hf O O Hf O Hf O O O O O O Hf Hf Hf Hf O O O O Hf O O O O O O O O O Hf O O Lu O O Lu O Mg O Lu Lu O Mg Mg O Mg O O O O", "tags": "110101100111101110000000111110101111000111001001001010011001101110010001122221121222121211112112111212122211222112112211121112211222222211112212111111111111111111", "positions_angstrom": [[7.267, 3.936, 14.068], [7.936, 0.29, 12.717], [9.562, 9.841, 6.715], [1.14, 7.486, 13.434], [8.583, 8.67, 6.107], [8.703, 3.256, 14.491], [10.325, 1.579, 12.004], [3.155, 3.699, 8.27], [9.185, 4.072, 6.01], [3.582, 5.388, 11.708], [0.153, 0.263, 9.771], [8.717, 1.948, 10.012], [7.979, 8.218, 9.848], [2.905, 9.26, 8.002], [3.33, 0.47, 10.0], [6.36, 2.898, 10.533], [3.1, 9.385, 9.602], [1.441, 1.63, 7.706], [7.373, 2.01, 6.189], [2.531, 6.176, 7.72], [7.741, 3.559, 6.641], [5.068, 5.57, 8.0], [2.299, 7.861, 5.779], [6.284, 1.317, 8.461], [10.285, 1.729, 10.353], [0.946, 2.785, 9.909], [9.614, 8.295, 9.744], [2.455, 2.03, 17.754], [4.052, 2.419, 11.778], [8.574, 0.166, 7.732], [6.753, 10.002, 11.893], [7.752, 3.458, 8.297], [3.876, 0.831, 11.494], [7.273, 2.352, 9.361], [5.491, 3.192, 11.847], [9.552, 0.319, 12.778], [7.122, 0.737, 7.204], [2.515, 6.272, 6.102], [0.587, 4.054, 7.725], [4.289, 8.573, 10.238], [7.59, 5.248, 13.232], [3.39, 5.586, 10.094], [2.121, 0.061, 5.801], [1.067, 1.28, 6.137], [0.38, 7.345, 14.838], [4.037, 5.784, 5.625], [10.129, 0.573, 5.802], [1.719, 8.82, 10.434], [3.575, 5.255, 8.554], [0.416, 9.106, 7.226], [5.088, 4.74, 11.803], [7.108, 8.424, 6.806], [9.29, 7.832, 14.792], [5.492, 5.781, 6.439], [1.964, 9.177, 6.676], [7.412, 9.653, 10.436], [6.305, 8.645, 12.64], [1.657, 3.068, 8.442], [7.347, 8.009, 8.365], [3.672, 2.598, 18.71], [7.474, 7.101, 10.886], [6.373, 9.893, 6.646], [3.993, 6.854, 12.272], [2.4, 4.706, 12.46], [0.155, 9.304, 10.456], [0.985, 2.749, 5.427], [1.237, 5.369, 5.554], [5.43, 0.385, 11.725], [6.233, 7.219, 6.173], [6.572, 4.59, 6.113], [0.334, 4.105, 6.125], [5.711, 5.78, 17.636], [6.696, 7.288, 15.279], [1.971, 8.01, 21.608], [0.208, 3.076, 23.423], [3.72, 6.896, 21.895], [5.465, 5.489, 21.409], [7.726, 3.959, 19.203], [3.635, 1.377, 19.782], [7.224, 0.269, 23.36], [6.525, 0.5, 17.482], [3.716, 3.08, 23.421], [0.214, 0.267, 23.366], [3.713, 1.645, 21.896], [6.404, 4.304, 15.409], [0.22, 6.893, 21.901], [8.97, 5.67, 19.144], [7.211, 3.079, 23.419], [7.806, 0.957, 19.219], [3.673, 4.94, 15.449], [6.844, 9.002, 18.192], [2.808, 0.194, 12.532], [8.962, 4.229, 22.996], [1.124, 8.284, 15.94], [5.396, 7.264, 18.931], [1.958, 0.233, 21.411], [9.182, 2.563, 18.649], [4.456, 7.935, 17.241], [6.702, 3.975, 17.369], [1.961, 4.228, 22.996], [1.721, 0.412, 19.318], [5.463, 2.76, 21.601], [0.624, 8.109, 17.989], [3.712, 5.52, 23.362], [0.209, 1.642, 21.894], [3.726, 8.328, 23.423], [3.285, 9.477, 16.218], [0.026, 4.236, 19.079], [5.464, 4.23, 22.99], [7.219, 8.329, 23.421], [5.47, 8.013, 21.6], [4.825, 6.549, 15.782], [8.771, 4.629, 17.094], [8.962, 5.489, 21.415], [1.817, 5.357, 19.327], [3.29, 4.03, 19.257], [8.972, 9.481, 22.992], [8.973, 8.01, 21.608], [1.745, 6.453, 17.752], [0.364, 9.39, 19.603], [9.551, 9.609, 17.361], [0.224, 8.326, 23.428], [3.681, 6.828, 19.776], [10.078, 3.846, 15.726], [8.025, 8.353, 16.486], [7.215, 1.645, 21.89], [5.472, 9.478, 22.991], [0.184, 6.75, 19.79], [0.382, 5.711, 15.155], [5.467, 0.236, 21.409], [7.21, 5.521, 23.368], [7.219, 6.896, 21.895], [3.716, 0.269, 23.364], [1.961, 2.757, 21.611], [8.968, 0.236, 21.405], [1.956, 5.484, 21.413], [10.181, 0.446, 14.241], [1.438, 3.11, 14.879], [2.212, 9.561, 17.924], [0.156, 1.57, 19.71], [0.214, 5.518, 23.373], [1.971, 9.478, 22.996], [7.312, 6.886, 19.76], [8.962, 2.763, 21.603], [2.839, 8.477, 12.838], [5.018, 2.723, 17.767], [4.72, 0.261, 16.74], [7.792, 7.238, 13.298], [3.773, 8.095, 14.777], [5.502, 7.422, 11.132], [7.57, 2.18, 17.061], [3.284, 2.478, 15.878], [8.72, 9.522, 19.557], [10.149, 2.199, 16.908], [9.369, 0.595, 16.012], [2.071, 4.965, 14.292], [9.177, 7.204, 17.763], [1.455, 1.301, 13.772], [6.338, 2.893, 13.198], [2.633, 0.58, 15.175], [7.519, 10.234, 15.931], [10.11, 9.475, 12.002]]}, "run_times": ["melt and quench of 2 cells with the learned potential PET-MAD, 64 runs (162 atoms): 2,270 to 4,951 s each on 4 vCPUs (AMD EPYC, Intel Xeon).", "r²SCAN relaxation, 128 runs (162 atoms): 87 to 965 s each on 16 vCPUs (AMD EPYC, Intel Xeon).", "HSE06 single point, 4 runs (162 atoms): 624 to 1,263 s each on 16 vCPUs (AMD EPYC, Intel Xeon)."]}